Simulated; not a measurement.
{"formula": "ZnMnSnF6", "space_group": "P-31c", "property": "refractive index and optical absorption", "method": {"name": "r²SCAN+U by independent particles, moved to HSE06's gap, without excitons, local fields, phonons or spin–orbit coupling", "program": "dft", "known_error": "We have no test on magnets, and in our tests on 54 other crystals with direct gaps over 1.2 eV, it missed the refractive index measured below the gap by 3% on average."}, "notes": ["In a magnet one shift for all transitions is crude, and those within an ion's own shell, which colour many such crystals, are missing.", "The onsets share the error of HSE06's gap. We have no test on such salts of divalent manganese, and in our tests on ten ionic halides without moments, to which it gave 4 to 6 eV, HSE06 was 1.1 to 2.6 eV narrower than the measured band gap.", "The remaining notes are on the crystal's structure and ground state.", "In our tests on five chlorides and bromides, the gap in r²SCAN with a U was up to 1.5 eV too narrow. We have tested no fluoride, whose gap may be several eV too narrow.", "r²SCAN+U can choose the wrong magnetic order, or give one to a crystal that really has none."], "caution": "The crystal's structure or ground state is in some doubt; see the notes after the results.", "structure": {"cell": {"a": 5.462, "c": 10.104}, "sites": [["Zn", "2c", "1/3", "2/3", 0.25], ["Mn", "2d", "2/3", "1/3", 0.25], ["Sn", "2b", 0, 0, 0], ["F", "12i", 0.0118, 0.3645, 0.1401]], "relaxed_in": "r²SCAN+U (U = 1.7 eV on Mn)", "starting_structure": "a calculated one from the Alexandria database"}, "values": {"refractive_index_at_long_wavelengths": 1.66, "electronic_permittivity": 2.74, "refractive_index_at_589_nm": 1.69, "birefringence_at_long_wavelengths": 0.002, "birefringence_at_589_nm": 0.001, "abbe_number": 30, "onset_of_direct_absorption_at_1_per_μm_eV": 4.83, "onset_above_band_gap_eV": 0.72, "onset_of_direct_absorption_at_10_per_μm_eV": 5.13, "direct_absorption_at_589_nm_per_μm": 0, "efficiency_of_an_ideal_solar_cell_0.5_μm_thick_by_direct_absorption_percent": 0.0}, "ground_state": {"method": "r²SCAN+U", "program": "dft", "energy_above_hull_meV_per_atom": 58, "magnetic_order": "ferromagnetic", "kind_of_order_is_decided_in_this_method": false}, "notes_on_the_results": {"notes": ["Every transition is moved up by 1.10 eV, which makes the least direct gap 4.79 eV, as in HSE06. The band gap in HSE06 is 4.10 eV, and without phonons nothing is absorbed between the two.", "The transition across r²SCAN+U's least direct gap, at Γ, is forbidden or nearly so: its Kane energy 2|p|²/m is under 0.01 eV. The first transition at that point whose mean Kane energy is 1 eV or more lies 0.38 eV higher.", "Some polarisation reaches 1 per μm at 4.80 eV, and at 5.05 eV all of them do, a spread of 0.26 eV. By axis, it is first reached at 5.05 eV across c and 4.80 eV along c.", "Up to 12 eV, the mean ε₂, smoothed, has peaks of 3.2 at 6.3 eV, 2.0 at 9.1 eV and 1.7 at 10.4 eV.", "The remaining notes are on the crystal's structure and ground state.", "The magnetic order is undecided, since the lowest states are too close to rank with confidence.", "The gap depends on the order: in r²SCAN+U and on the same k-points, another state, with opposed spins and no net moment, has a gap that is 0.27 eV wider."]}, "run_times": {"this_property": ["HSE06 single point with band energies (18 atoms, 32 k-points, bands at 1 k-point, spin-polarised): 56 s on 16 vCPUs (AMD EPYC).", "r²SCAN+U single point with independent-particle optics, 2 runs (18 atoms, 196 k-points, spin-polarised): 24 s (1 k-point for the optics, 42 empty bands) and 6.5 min (66 empty bands) on 16 vCPUs (AMD EPYC).", "Together these used 2.1 vCPU-hours."]}}